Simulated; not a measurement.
{"formula": "EuPdIn", "space_group": "P-62m", "property": "orbital make-up of the electronic states", "method": {"name": "r²SCAN, with Löwdin's projections of the states", "program": "our DFT code", "known_error": "In our tests on 61 crystals, our DFT code and VASP agreed within 0.05 eV on a centre and 1 point on a share nine times in ten, but another choice of orbitals often changes a share by 10 to 60% of itself, and typically moves a centre by 0.1 eV, or by 0.3 for an early metal's d and 0.7 for a metal's p."}, "notes": ["Our DFT code projects the states on free atoms' orbitals, made orthogonal by Löwdin's method, and our own script averages over energy, so counts and shares are approximate.", "A shell's centre is the mean energy of the middle 80% of its filled states, over all its element's atoms, and its marks are the means around their 10% and 90% points. Its count includes its share of the bonds, so a formally empty shell has one too.", "Energies are from the Fermi level, and states are counted down to −12 eV, or −17 for Eu 5d, In 5s and In 5p. A shell may have gaps between its marks, so its centre is a mean and needn't be a level. Weight in a distant band can pull a mark far out, and the centre too.", "Densities of states are of both spins, and are converged to about 5%, except beside narrow peaks and in dips. Those at the Fermi level are averaged over about 0.1 eV, so beside a steep edge they take in its tail.", "The rest of the states lies in shells that aren't named, such as most elements' outer s, or in no orbital, as between the atoms. Most metals' empty p shells aren't projected on, so their neighbours' counts and shares take in part of that weight.", "The d shell of Eu is wide enough to take in part of the neighbours' states, so its weight in the filled states and at the Fermi level can be too high.", "These states are calculated without spin–orbit coupling, which would split Eu 4f and In 5p.", "The remaining notes are on the crystal's structure and ground state.", "A real form can lie above another if it is made at high pressure or temperature. DFT can also misrank two forms, as r²SCAN puts rutile above anatase, and hcp Co above bcc.", "r²SCAN puts Eu's filled 4f levels too high, which narrows the gap of a compound of divalent Eu or closes it, and its volume can be 5% too small.", "r²SCAN can choose the wrong magnetic order in a metal."], "caution": "The crystal's structure or ground state is in some doubt; see the notes after the results.", "structure": {"cell": {"a": 7.663, "c": 4.167}, "sites": [["Eu", "3f", 0.4115, 0, 0], ["Pd", "1a", 0, 0, 0], ["Pd", "2d", "1/3", "2/3", 0.5], ["In", "3g", 0.7509, 0, 0.5]], "relaxed_in": "r²SCAN", "starting_structure": "a calculated one from the Materials Project"}, "values": {"filled_shells": {"Eu 5d": {"electrons_per_atom": 1.6, "centre_eV": -2.56, "lower_mark_eV": -6.0, "upper_mark_eV": -0.4}, "Eu 4f": {"electrons_per_atom": 6.8, "centre_eV": -0.36, "lower_mark_eV": -0.5, "upper_mark_eV": -0.2}, "Pd 4d": {"electrons_per_atom": 9.3, "centre_eV": -3.06, "lower_mark_eV": -3.8, "upper_mark_eV": -2.3}, "In 5s": {"electrons_per_atom": 1.1, "centre_eV": -5.57, "lower_mark_eV": -7.5, "upper_mark_eV": -1.6}, "In 5p": {"electrons_per_atom": 1.9, "centre_eV": -2.25, "lower_mark_eV": -5.0, "upper_mark_eV": -0.3}}, "states_at_the_fermi_level_per_eV_per_atom": 0.75, "mean_states_per_eV_per_atom_in_ranges_from_the_fermi_level": {"−1.5 to 0 eV": 1.93, "−0.3 to 0 eV": 2.25, "0 to 0.3 eV": 0.6, "0 to 1.5 eV": 0.53}, "shares_at_the_fermi_level_percent": {"Eu 4f": 37, "In 5p": 27, "Eu 5d": 21, "Pd 4d": 8, "In 5s": 2, "the rest": 6}, "states_at_the_fermi_level_per_eV_per_atom_of_its_element": {"Eu 5d": 0.46, "Eu 4f": 0.83, "Pd 4d": 0.18, "In 5s": 0.034, "In 5p": 0.62}}, "ground_state": {"method": "r²SCAN", "program": "our DFT code", "energy_above_hull_meV_per_atom": 11, "magnetic_order": "antiferromagnetic", "kind_of_order_is_decided_in_this_method": false}, "notes_on_the_results": {"notes": ["Within 1.5 eV of the Fermi level the density of states, per eV and atom and averaged over about 0.1 eV, is highest (8.80) at −0.35 eV. It stays above half of that from −0.47 to −0.23 eV. Within 1.5 eV of the Fermi level it is lowest (0.29) at the upper end of that range.", "The remaining notes are on the crystal's structure and ground state.", "The crystal lies 11 meV per atom above another structure of this formula, one from the Materials Project in space group Pnma.", "The magnetic order is undecided, since the lowest states are too close to rank with confidence."]}, "run_times": {"this_property": ["Our DFT code, r²SCAN single point with density of states (18 atoms, 180 k-points, 800-point k-mesh for the density of states, spin-polarised): 13 min on 16 vCPUs (Intel Xeon)."]}}